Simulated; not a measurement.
{"formula": "Sc3Ni20B6", "space_group": "Fm-3m", "property": "orbital make-up of the electronic states", "method": {"name": "r²SCAN, with Löwdin's projections of the states", "program": "our DFT code", "known_error": "In our tests on 61 crystals, our DFT code and VASP agreed within 0.05 eV on a centre and 1 point on a share nine times in ten, but another choice of orbitals often changes a share by 10 to 60% of itself, and typically moves a centre by 0.1 eV, or by 0.3 for an early metal's d and 0.7 for a metal's p."}, "notes": ["Our DFT code projects the states on free atoms' orbitals, made orthogonal by Löwdin's method, and our own script averages over energy, so counts and shares are approximate.", "A shell's centre is the mean energy of the middle 80% of its filled states, over all its element's atoms, and its marks are the means around their 10% and 90% points. Its count includes its share of the bonds, so a formally empty shell has one too.", "Energies are from the Fermi level, and states are counted down to −12 eV, or −17 for Sc 3d and B 2p. A shell may have gaps between its marks, so its centre is a mean and needn't be a level. Weight in a distant band can pull a mark far out, and the centre too.", "Densities of states are of both spins, and are converged to about 5%, except beside narrow peaks and in dips. Those at the Fermi level are averaged over about 0.1 eV, so beside a steep edge they take in its tail.", "The rest of the states lies in shells that aren't named, such as most elements' outer s, or in no orbital, as between the atoms. Most metals' empty p shells aren't projected on, so their neighbours' counts and shares take in part of that weight.", "The d shell of Sc is wide enough to take in part of the neighbours' states, so its weight in the filled states and at the Fermi level can be too high."], "structure": {"cell": {"a": 10.541}, "sites": [["Sc", "4a", 0, 0, 0], ["Sc", "8c", 0.25, 0.25, 0.25], ["Ni", "32f", 0.3858, 0.3858, 0.3858], ["Ni", "48h", 0, 0.1717, 0.1717], ["B", "24e", 0.2677, 0, 0]], "relaxed_in": "r²SCAN", "starting_structure": "a calculated one from the Materials Project"}, "values": {"filled_shells": {"Sc 3d": {"electrons_per_atom": 2.0, "centre_eV": -2.8, "lower_mark_eV": -5.8, "upper_mark_eV": -0.9}, "Ni 3d": {"electrons_per_atom": 8.8, "centre_eV": -2.17, "lower_mark_eV": -4.1, "upper_mark_eV": -0.7}, "B 2p": {"electrons_per_atom": 2.8, "centre_eV": -4.66, "lower_mark_eV": -6.5, "upper_mark_eV": -2.1}}, "states_at_the_fermi_level_per_eV_per_atom": 0.56, "mean_states_per_eV_per_atom_in_ranges_from_the_fermi_level": {"−1.5 to 0 eV": 1.53, "−0.3 to 0 eV": 0.38, "0 to 0.3 eV": 0.55, "0 to 1.5 eV": 0.39}, "shares_at_the_fermi_level_percent": {"Ni 3d": 72, "B 2p": 11, "Sc 3d": 5, "the rest": 11}, "states_at_the_fermi_level_per_eV_per_atom_of_its_element": {"Sc 3d": 0.28, "Ni 3d": 0.59, "B 2p": 0.31}}, "ground_state": {"method": "r²SCAN", "program": "our DFT code", "energy_above_hull_meV_per_atom": 0, "magnetic_order": "none"}, "notes_on_the_results": {"notes": ["Within 1.5 eV of the Fermi level the density of states, per eV and atom and averaged over about 0.1 eV, is highest (2.56) at −1.25 eV. It stays above half of that from −1.78 to −0.83 eV, which reaches beyond those 1.5 eV. Within 1.5 eV of the Fermi level it is lowest (0.16) at +0.70 eV."]}, "run_times": {"this_property": ["Our DFT code, r²SCAN single point with density of states (29 atoms, 6×6×6 k-mesh, 11×11×11 k-mesh for the density of states): 40 s on 16 vCPUs (AMD EPYC)."]}}